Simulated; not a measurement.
{"formula": "PtBe5", "space_group": "F-43m", "property": "orbital make-up of the electronic states", "method": {"name": "r²SCAN, with Löwdin's projections of the states", "program": "our DFT code", "known_error": "In our tests on 61 crystals, our DFT code and VASP agreed within 0.05 eV on a centre and 1 point on a share nine times in ten, but another choice of orbitals often changes a share by 10 to 60% of itself, and typically moves a centre by 0.1 eV, or by 0.3 for an early metal's d and 0.7 for a metal's p."}, "notes": ["Our DFT code projects the states on free atoms' orbitals, made orthogonal by Löwdin's method, and our own script averages over energy, so counts and shares are approximate.", "A shell's centre is the mean energy of the middle 80% of its filled states, over all its element's atoms, and its marks are the means around their 10% and 90% points. Its count includes its share of the bonds, so a formally empty shell has one too.", "Energies are from the valence-band top, and states are counted down to −12 eV. A shell may have gaps between its marks, so its centre is a mean and needn't be a level. Weight in a distant band can pull a mark far out, and the centre too.", "The shares of the highest filled and the lowest empty state are means over any states that are degenerate with them. Those within 0.3 eV can differ, since a flatter band nearby can outweigh that state.", "These states are calculated without spin–orbit coupling, which would split Pt 5d.", "The remaining notes are on the crystal's structure and ground state.", "In an intermetallic compound, boride, carbide or silicide of a transition metal, the gap in r²SCAN can be too wide as well as too narrow."], "caution": "Some of these results are doubtful; see the notes after them.", "structure": {"cell": {"a": 5.961}, "sites": [["Pt", "4a", 0, 0, 0], ["Be", "4c", 0.25, 0.25, 0.25], ["Be", "16e", 0.6245, 0.6245, 0.6245]], "relaxed_in": "r²SCAN", "starting_structure": "a calculated one from the Materials Project"}, "values": {"filled_shells": {"Pt 5d": {"electrons_per_atom": 8.7, "centre_eV": -5.19, "lower_mark_eV": -7.2, "upper_mark_eV": -2.8}}, "shares_within_0.3_eV_of_the_valence_band_top_percent": {"Pt 5d": 10, "the rest": 90}, "shares_within_0.3_eV_of_the_conduction_band_bottom_percent": {"Pt 5d": 35, "the rest": 65}, "shares_of_the_highest_filled_state_percent": {"Pt 5d": 7, "the rest": 93}, "shares_of_the_lowest_empty_state_percent": {"Pt 5d": 44, "the rest": 56}}, "ground_state": {"method": "r²SCAN", "program": "our DFT code", "energy_above_hull_meV_per_atom": 0, "magnetic_order": "none"}, "notes_on_the_results": {"notes": ["The rest of the states lies in shells that aren't named, such as most elements' outer s, or in no orbital, as between the atoms. At the valence-band top and conduction-band bottom it is so large that the named shells are a poor description. Most metals' empty p shells aren't projected on, so their neighbours' counts and shares take in part of that weight."]}, "run_times": {"this_property": ["Our DFT code, r²SCAN single point with density of states (6 atoms, 9×9×9 k-mesh, 16×16×16 k-mesh for the density of states): 6 s on 4 vCPUs (AMD EPYC)."]}}